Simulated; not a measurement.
{"formula": "Sn6Se5S", "space_group": "C2/m", "property": "optical response and colour of a metal", "method": {"name": "r²SCAN+rVV10", "program": "dft", "known_error": "In our tests on 21 metals, its reflectance near 633 nm missed the measured one by 4 percentage points in the median, but by 19 to 28 in copper, TiN and AuAl₂, and in an earlier test by 38 in VN."}, "notes": ["The spectrum is that of independent particles, without local fields or spin–orbit coupling. The free electrons' damping isn't calculated, but taken as 0.1 eV. The transitions between bands are smeared by 0.1 eV, and their lifetimes, which would smooth peaks and dips, are left out.", "A reflectance is a flat surface's at normal incidence, and the colour is that of its mirror reflection in daylight. They and ε are means over polarisations. The film is free-standing and has that mean ε, and the sunlight is AM1.5G. The sphere is far smaller than the wavelength, and a value for a range is a mean over photon energy.", "The remaining notes are on the crystal's structure and ground state.", "The ground state's two gaps alone don't show whether spin–orbit coupling has inverted the bands."], "caution": "Some of these results are doubtful; see the notes after them.", "values": {"unscreened_plasma_energy_of_free_electrons_eV": null, "polarisation_of_plasmon_and_onset": "none, as they are those of the mean ε", "lowest_plasmon_eV": null, "interband_onset_eV": null, "reflectance_percent": {"450 nm": 68, "550 nm": 62, "633 nm": 60, "650 nm": 60}, "permittivity_at_633_nm": {"ε1": 16, "ε2": 39}, "interband_ε2": {"0.5 eV": 20, "0.75 eV": 17, "1 eV": 20, "1.25 eV": 24, "1.5 eV": 28, "2 eV": 39, "3 eV": 18, "5 eV": 4.4}, "colour_CIELAB": {"L*": 83, "a*": 0, "b*": -4, "C*": 4}, "sunlight_absorbed_by_an_opaque_piece_percent": 42, "daylight_through_a_10_nm_film_percent": 10, "width_of_hyperbolic_range_eV": 0.0, "absorption_of_a_small_sphere_in_water_um2_per_um3": {"400 to 700 nm": 8.3, "700 to 1350 nm": 2.2}, "mean_interband_ε2_from_800_to_2500_nm": 21}, "structure": {"cell": {"a": 7.289, "b": 12.637, "c": 7.292, "beta": 109.5}, "sites": [["Sn", "4i", 0.2554, 0, 0.7449], ["Sn", "8j", 0.246, 0.3364, 0.7475], ["Se", "2a", 0, 0, 0], ["Se", "4g", 0, 0.33, 0], ["Se", "4h", 0, 0.1654, 0.5], ["S", "2d", 0, 0.5, 0.5]], "relaxed_in": "r²SCAN+rVV10", "starting_structure": "a calculated one from the Alexandria database"}, "ground_state": {"method": "r²SCAN+rVV10", "program": "dft", "energy_above_hull_meV_per_atom": 54, "magnetic_order": "none"}, "notes_on_the_results": {"notes": ["In this method it is a semimetal, whose few free carriers depend on how the Fermi level is smeared. Their plasma energy comes out about 0.5 eV, which is too rough to count as a value, and the plasmon gets none either.", "Up to 8 eV, the mean ε₂ of the transitions between bands has local peaks of 39 at 2.2 eV and 5.0 at 7.4 eV. It is already over 1 at 0.3 eV, the lowest energy that is looked at, so no onset is given.", "The absorption of a small sphere of it in water has no strong, clear peak between 0.5 and 5 eV, but rises to 110 μm² per μm³ by 5 eV. The sphere's plasmon needs ε₁ near −3.5 and a small ε₂.", "The remaining notes are on the crystal's structure and ground state.", "The ground state's bands, in r²SCAN+rVV10, touch or overlap only slightly, and that functional can close a real gap."]}, "run_times": {"this_property": ["r²SCAN+rVV10 single point with independent-particle optics (12 atoms, 5×5×5 k-mesh, 87 empty bands): 58 min on 16 vCPUs (AMD EPYC)."]}}